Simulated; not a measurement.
{"material": "amorphous SiO₂/largely crystalline HfO₂ with an oxide layer of 75% Ga and 25% Ba", "family": "dipole layers between amorphous silica and largely crystalline hafnia", "design": {"dopant": "Ga", "codopant": "Ba", "share": 25}, "added_cations_1e14_per_cm2": {"Ba": 1.81, "Ga": 5.44}, "method": "Learned potentials made this structure. NEP89 quenched the two films, and PET-MAD relaxed them, and then, with every mass set to 25 u, melted the middle of the stack at 5000 K, held it at 3200 K for 4.5 ps, cooled it to 1400 K in 9 ps and then to 100 K, and relaxed it. r²SCAN at 500 eV (PAW, Γ point, dipole correction) then relaxed it for up to 12 steps, towards 0.12 eV/Å. Atoms tagged 0 stayed where the potentials put them, and those tagged 2 moved as one body. The undoped stacks' and crystalline oxides' values were calculated beforehand in the DFT code, with the same PAW files. A threshold shift is the vacuum step of a blank, which is the same stack with a layer of HfO₂, less this stack's.", "check_against_measurements": "This method missed its check: for six elements, differences between mean shifts were 0.32 V off, where 0.25 was allowed and predicting no change gives 0.44. That supports a large change's direction, and not its size. The other quantities are unchecked. No measured shift was compared for Ba. No measured shift was compared for Ga.", "limits": "There is no silicon channel, gate metal or fixed charge, and the layer was put at the interface by hand. The potentials have no explicit long-range electrostatics. PET-MAD's energies favour large dipoles more than r²SCAN's do, so it probably exaggerates differences between layers. The slab's free faces can set its gap. The melt's height is fixed by an assumed volume for each oxide, which the added thickness mostly repeats.", "note": "This is one small glass. Its step scatters from glass to glass by 0.6 to 1.2 V, depending on the layer, so only the mean of many is a prediction. A state's shares are as the DFT code divides it among the atoms, and another division would give other shares.", "zero_of_the_shifts": "The blank only adds HfO₂ to HfO₂, which should shift nothing, yet its vacuum step lies 0.26 ± 0.05 V from that of the stack with no layer, for an unknown cause. So the zero of these shifts is unsure by about that much, and those from the blank were mostly more negative than the measured ones.", "threshold_shift_of_all_cells_V": {"mean": -0.39, "standard_error": 0.079, "cells": 128, "mean_from_the_stack_with_no_layer": -0.126}, "r2SCAN": {"vacuum_step_hafnia_less_silica_eV": 0.015, "slab_gap_eV": 2.988, "highest_filled_state_shares": {"O": 0.95, "Si": 0.0, "Hf": 0.05, "Ga": 0.0, "Ba": 0.0}, "lowest_empty_state_shares": {"O": 0.49, "Si": 0.1, "Hf": 0.0, "Ga": 0.41, "Ba": 0.0}, "threshold_shift_V": -0.783, "largest_force_left_eV_per_angstrom": 0.053, "dopants": {"Ba": {"effective_coordination_number": 6.56, "oxygen_bond_angstrom": 2.737, "share_of_its_oxygens_on_Si": 0.43, "share_of_its_oxygens_on_Hf": 0.57}, "Ga": {"effective_coordination_number": 3.89, "oxygen_bond_angstrom": 1.851, "share_of_its_oxygens_on_Si": 0.55, "share_of_its_oxygens_on_Hf": 0.45}}, "Si_O_Si_bridges": 41, "oxygens_on_one_Si": 14, "O_O_bonds": 0}, "structure_from_the_learned_potentials": {"cell_angstrom": [10.5, 10.5, 29.0], "elements": "O Si Si O O Si Si O O Si O O O O O O Si Si O O O O O Si O O O O O Si O O Si Si Si O O O O O Si O Si O O Si O Si O O O O O O Si Si Si O Si O Si O O O O O Si Si Si O O O O O Hf O O O O O Hf O Hf O Hf O O O O Hf O O O O O Hf O Hf Hf O Hf O O Hf Hf O O O O Hf O O Hf O O Hf Hf O Hf Hf O Hf Hf O O O Hf O O O O Hf O Hf O O Hf Hf O O O O O O Ga Ga O Ga O Ga O Ga O Ba O O O Ga O O Ba O O", "tags": "1000100101101101111100110000111110100111001011001001100111001011001001112222122121212212112222211222212112121122122112121111112121122112221111111111111111111111111", "positions_angstrom": [[3.736, 1.579, 9.324], [0.858, 0.258, 6.73], [0.683, 7.931, 6.382], [0.767, 7.976, 8.013], [8.567, 0.266, 12.011], [5.648, 7.048, 6.637], [1.409, 3.101, 6.795], [3.794, 4.161, 9.408], [6.904, 7.275, 5.585], [3.768, 5.26, 12.411], [2.597, 4.338, 13.051], [8.52, 2.298, 8.258], [1.683, 7.043, 15.21], [4.46, 1.777, 11.807], [2.857, 6.079, 8.102], [1.687, 8.496, 10.39], [10.212, 5.624, 12.812], [4.815, 1.042, 10.414], [0.212, 4.275, 12.052], [4.67, 6.959, 9.62], [10.346, 3.455, 6.537], [1.143, 9.414, 5.848], [1.995, 2.8, 10.908], [9.531, 9.665, 11.335], [4.306, 6.373, 5.981], [8.108, 4.556, 7.036], [7.948, 8.412, 7.669], [8.141, 2.042, 5.785], [6.137, 0.608, 17.291], [7.521, 2.513, 9.55], [6.717, 2.113, 12.805], [0.736, 6.846, 12.452], [4.664, 8.214, 17.327], [8.178, 8.204, 6.049], [5.248, 2.794, 12.805], [1.36, 10.481, 8.253], [1.685, 6.778, 5.854], [5.044, 4.284, 12.104], [6.727, 8.765, 9.691], [4.152, 9.634, 18.067], [8.206, 0.493, 6.338], [6.148, 6.028, 7.785], [8.232, 1.849, 12.317], [6.993, 0.261, 7.433], [6.476, 7.218, 11.626], [1.407, 8.273, 12.019], [1.627, 2.932, 8.382], [8.802, 3.104, 6.861], [10.091, 9.893, 9.835], [5.395, 8.51, 7.366], [6.852, 3.969, 9.287], [8.449, 2.566, 10.875], [4.568, 9.968, 10.616], [9.749, 0.4, 6.852], [2.838, 5.842, 6.508], [2.789, 2.88, 9.506], [7.637, 7.458, 10.436], [8.808, 8.241, 11.168], [6.639, 9.308, 8.102], [1.596, 1.596, 6.162], [1.493, 3.34, 12.332], [2.412, 4.269, 6.222], [4.574, 2.827, 14.269], [6.329, 1.42, 9.851], [9.667, 7.594, 5.859], [8.064, 9.692, 5.343], [3.59, 5.78, 9.527], [0.899, 9.18, 9.103], [7.376, 5.182, 8.353], [8.054, 6.264, 9.429], [9.148, 2.357, 13.534], [3.032, 5.876, 11.085], [4.561, 6.602, 21.845], [4.231, 8.352, 23.656], [3.082, 10.102, 23.23], [7.04, 4.852, 23.61], [0.108, 3.542, 18.054], [9.484, 8.355, 23.653], [7.082, 10.106, 21.65], [5.775, 4.986, 20.005], [0.418, 1.352, 22.124], [7.287, 7.251, 14.782], [5.675, 4.852, 22.132], [5.931, 8.27, 20.051], [3.085, 3.102, 23.228], [1.787, 4.858, 23.606], [9.311, 0.824, 16.964], [7.088, 6.596, 21.648], [8.166, 3.258, 16.209], [6.297, 10.079, 19.22], [4.558, 3.102, 21.837], [4.557, 10.105, 21.846], [9.809, 6.606, 21.84], [1.786, 1.352, 23.596], [9.483, 4.858, 23.657], [10.226, 6.614, 19.22], [8.536, 7.818, 18.765], [8.338, 6.603, 23.233], [5.673, 1.355, 22.135], [9.481, 1.348, 23.652], [8.336, 3.104, 23.238], [0.277, 8.477, 19.89], [1.833, 3.106, 21.644], [2.142, 10.051, 19.502], [5.186, 3.183, 19.34], [7.088, 3.103, 21.652], [0.727, 1.274, 20.024], [9.809, 3.106, 21.848], [1.142, 9.959, 17.837], [1.513, 3.057, 19.434], [9.803, 10.103, 21.835], [7.042, 8.352, 23.602], [8.679, 4.191, 17.977], [1.833, 10.1, 21.643], [1.837, 6.602, 21.644], [9.685, 9.707, 18.201], [2.874, 6.351, 19.546], [4.227, 1.357, 23.656], [0.984, 5.573, 16.19], [3.085, 6.602, 23.231], [3.299, 4.212, 19.412], [4.091, 1.086, 17.203], [6.934, 6.579, 19.458], [4.775, 2.944, 17.43], [0.827, 5.027, 20.079], [9.414, 8.743, 16.468], [0.424, 4.857, 22.129], [2.303, 4.16, 15.853], [1.79, 8.354, 23.6], [8.737, 5.959, 12.306], [8.647, 5.381, 19.659], [8.336, 10.102, 23.232], [7.039, 1.357, 23.611], [7.989, 7.397, 16.589], [9.62, 5.98, 17.133], [4.229, 4.848, 23.651], [0.422, 8.356, 22.125], [5.671, 8.354, 22.132], [7.101, 5.716, 17.566], [6.315, 8.346, 17.474], [7.262, 2.92, 18.628], [5.477, 1.267, 19.984], [7.004, 4.625, 14.008], [2.977, 1.476, 18.845], [7.209, 6.286, 13.252], [5.083, 8.288, 10.715], [4.29, 6.806, 18.078], [2.761, 2.753, 14.752], [4.248, 6.322, 13.53], [8.562, 3.809, 14.516], [2.834, 1.182, 15.729], [3.196, 7.614, 14.398], [1.492, 6.429, 18.072], [5.156, 4.998, 15.885], [8.116, 0.095, 19.095], [4.25, 8.198, 15.77], [2.716, 8.576, 12.899], [7.714, 1.577, 17.338], [10.085, 5.138, 14.434], [0.271, 9.434, 12.377], [0.395, 0.199, 15.056], [1.46, 2.221, 13.499], [2.94, 8.268, 19.902]]}, "structure_after_r2SCAN": {"cell_angstrom": [10.5, 10.5, 29.0], "elements": "O Si Si O O Si Si O O Si O O O O O O Si Si O O O O O Si O O O O O Si O O Si Si Si O O O O O Si O Si O O Si O Si O O O O O O Si Si Si O Si O Si O O O O O Si Si Si O O O O O Hf O O O O O Hf O Hf O Hf O O O O Hf O O O O O Hf O Hf Hf O Hf O O Hf Hf O O O O Hf O O Hf O O Hf Hf O Hf Hf O Hf Hf O O O Hf O O O O Hf O Hf O O Hf Hf O O O O O O Ga Ga O Ga O Ga O Ga O Ba O O O Ga O O Ba O O", "tags": "1000100101101101111100110000111110100111001011001001100111001011001001112222122121212212112222211222212112121122122112121111112121122112221111111111111111111111111", "positions_angstrom": [[3.766, 1.564, 9.258], [0.858, 0.258, 6.73], [0.683, 7.931, 6.382], [0.767, 7.976, 8.013], [8.572, 0.258, 11.98], [5.648, 7.048, 6.637], [1.409, 3.101, 6.795], [3.856, 4.14, 9.302], [6.904, 7.275, 5.585], [3.785, 5.231, 12.33], [2.61, 4.356, 13.019], [8.52, 2.298, 8.258], [1.787, 6.908, 15.1], [4.478, 1.71, 11.769], [2.857, 6.079, 8.102], [1.706, 8.499, 10.353], [10.224, 5.622, 12.713], [4.822, 1.012, 10.363], [0.258, 4.3, 11.929], [4.689, 6.92, 9.628], [10.346, 3.455, 6.537], [1.143, 9.414, 5.848], [2.083, 2.82, 10.867], [9.54, 9.665, 11.316], [4.306, 6.373, 5.981], [8.108, 4.556, 7.036], [7.948, 8.412, 7.669], [8.141, 2.042, 5.785], [6.182, 0.7, 17.095], [7.521, 2.514, 9.544], [6.731, 2.098, 12.743], [0.734, 6.86, 12.382], [4.712, 8.323, 17.132], [8.178, 8.204, 6.049], [5.262, 2.769, 12.73], [1.36, 10.481, 8.253], [1.685, 6.778, 5.854], [5.027, 4.23, 11.982], [6.747, 8.769, 9.678], [4.188, 9.728, 17.864], [8.206, 0.493, 6.338], [6.148, 6.028, 7.785], [8.25, 1.84, 12.279], [6.993, 0.261, 7.433], [6.492, 7.216, 11.566], [1.419, 8.275, 11.97], [1.627, 2.932, 8.382], [8.802, 3.104, 6.861], [10.088, 9.893, 9.812], [5.395, 8.51, 7.366], [6.852, 3.969, 9.287], [8.472, 2.561, 10.842], [4.572, 9.934, 10.512], [9.749, 0.4, 6.852], [2.838, 5.842, 6.508], [2.84, 2.874, 9.454], [7.666, 7.457, 10.406], [8.828, 8.239, 11.145], [6.639, 9.308, 8.102], [1.596, 1.596, 6.162], [1.521, 3.366, 12.263], [2.412, 4.269, 6.222], [4.603, 2.84, 14.19], [6.342, 1.407, 9.825], [9.667, 7.594, 5.859], [8.064, 9.692, 5.343], [3.612, 5.746, 9.494], [0.899, 9.18, 9.103], [7.376, 5.182, 8.353], [8.083, 6.27, 9.388], [9.172, 2.368, 13.471], [2.996, 5.802, 11.012], [4.49, 6.722, 21.594], [4.16, 8.472, 23.404], [3.012, 10.222, 22.979], [6.969, 4.972, 23.358], [0.169, 3.806, 17.694], [9.413, 8.475, 23.402], [7.012, 10.225, 21.399], [5.704, 5.144, 19.758], [0.348, 1.472, 21.872], [7.37, 7.334, 14.585], [5.605, 4.971, 21.88], [5.889, 8.389, 19.818], [3.015, 3.222, 22.976], [1.717, 4.977, 23.355], [9.371, 0.999, 16.839], [7.018, 6.716, 21.397], [8.112, 3.338, 16.056], [6.316, 10.198, 19.043], [4.488, 3.222, 21.586], [4.486, 10.225, 21.594], [9.739, 6.726, 21.589], [1.716, 1.472, 23.345], [9.412, 4.977, 23.405], [10.22, 6.727, 19.034], [8.534, 7.95, 18.573], [8.268, 6.722, 22.982], [5.603, 1.474, 21.883], [9.41, 1.468, 23.4], [8.266, 3.223, 22.987], [0.262, 8.608, 19.67], [1.762, 3.226, 21.392], [2.136, 10.175, 19.279], [5.189, 3.299, 19.155], [7.018, 3.223, 21.4], [0.666, 1.408, 19.746], [9.738, 3.226, 21.596], [1.145, 10.045, 17.616], [1.492, 3.188, 19.178], [9.732, 10.222, 21.584], [6.971, 8.472, 23.35], [8.647, 4.341, 17.773], [1.762, 10.219, 21.391], [1.767, 6.722, 21.392], [9.683, 9.843, 18.05], [2.943, 6.485, 19.364], [4.157, 1.477, 23.404], [1.001, 5.506, 16.147], [3.014, 6.721, 22.98], [3.266, 4.309, 19.184], [4.139, 1.171, 17.03], [6.892, 6.714, 19.217], [4.794, 3.032, 17.256], [0.723, 5.075, 19.853], [9.4, 8.926, 16.285], [0.353, 4.976, 21.877], [2.344, 4.119, 15.777], [1.719, 8.474, 23.349], [8.751, 5.926, 12.17], [8.604, 5.512, 19.443], [8.266, 10.222, 22.981], [6.969, 1.476, 23.359], [8.041, 7.525, 16.395], [9.625, 6.136, 16.948], [4.159, 4.968, 23.399], [0.352, 8.476, 21.874], [5.601, 8.473, 21.88], [7.119, 5.822, 17.333], [6.356, 8.444, 17.276], [7.262, 3.056, 18.46], [5.445, 1.375, 19.746], [6.998, 4.64, 13.861], [2.959, 1.573, 18.63], [7.232, 6.29, 13.136], [5.094, 8.265, 10.702], [4.35, 6.918, 17.897], [2.783, 2.75, 14.648], [4.309, 6.337, 13.378], [8.567, 3.854, 14.384], [2.885, 1.154, 15.558], [3.23, 7.599, 14.287], [1.517, 6.516, 17.933], [5.159, 5.055, 15.757], [8.123, 0.258, 18.915], [4.307, 8.271, 15.578], [2.759, 8.565, 12.794], [7.738, 1.685, 17.196], [10.089, 5.129, 14.32], [0.293, 9.439, 12.337], [0.417, 0.243, 14.961], [1.466, 2.232, 13.4], [2.942, 8.395, 19.684]]}, "run_times": ["melt and quench of 2 cells with the learned potential PET-MAD, 64 runs (163 atoms): 2,168 to 7,586 s each on 4 vCPUs (AMD EPYC, Intel Xeon).", "r²SCAN relaxation, 128 runs (163 atoms): 116 to 710 s each on 16 vCPUs (AMD EPYC, Intel Xeon).", "HSE06 single point, 4 runs (163 atoms): 454 to 679 s each on 16 vCPUs (AMD EPYC)."]}